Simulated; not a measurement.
{"formula": "Tl3Sc3TiSe8", "space_group": "R-3m", "property": "relaxed structure and formation energy", "method": {"name": "r²SCAN+rVV10", "program": "our DFT code"}, "notes": ["A learned potential took the relaxation's first steps, and DFT finished it. No distortion of lower symmetry was looked for, except any that an order of spins or orbitals brings, so the crystal may be unstable against one.", "The values with spin–orbit coupling rest on a further run, with no atom moved. All the others leave it out. In our tests on six compounds, our DFT code and VASP differed by 0.01 eV per atom on average in the coupling's effect on the formation energy.", "The hull is built from a list of measured and predicted phases of these elements, in the same method. Most of those were relaxed by a learned potential and then loosely by DFT, which in a few left the potential's cell as it was.", "In our tests the cohesive energies of 22 transition metals missed by 0.4 eV per atom on average, and a compound carries its elements' errors in proportion.", "Without spin–orbit coupling, which lowers free atoms of Tl, Pb, Bi and Po, the cohesive energy is too high.", "A label such as Se1 counts that element's sites, in the structure's order.", "Our list of phases has no other structure of this formula, so none was compared.", "Its two gaps alone don't show whether spin–orbit coupling has inverted the bands."], "caution": "Some of these results are doubtful; see the notes after them.", "values": {"formation_energy_eV_per_atom": -1.405, "energy_above_hull_meV_per_atom": 21, "cohesive_energy_eV_per_atom": 4.49, "band_gap_eV": 0.11, "gap_is_direct": true, "least_direct_gap_eV": 0.11, "density_g_per_cm3": 6.0, "volume_Å3_per_atom": 26.36, "magnetic_order": "none", "formation_energy_with_spin_orbit_eV_per_atom": -1.375, "band_gap_with_spin_orbit_eV": 0.05, "least_direct_gap_with_spin_orbit_eV": 0.05, "dimensions_of_bonding": 3, "is_polar": false, "nearest_neighbours_Å": {"Ti–Se": 2.61, "Sc–Se": 2.69, "Tl–Se": 3.23}, "neighbours": {"Tl": "6 Se at 3.23 Å", "Sc": "6 Se (2 at 2.69 and 4 at 2.70 Å) [ScSe₆ octahedron, angles 85 to 95°]", "Ti": "6 Se at 2.61 Å [TiSe₆ octahedron]", "Se1": "3 Sc at 2.69 Å and 3 Tl at 3.23 Å", "Se2": "1 Ti at 2.61 Å, 2 Sc at 2.70 Å and 2 Tl at 3.23 Å"}, "shortest_distances_of_other_pairs_Å": {"Tl–Tl": 3.84, "Sc–Sc": 3.84, "Sc–Ti": 3.84}, "lowest_mixture_of_other_formulas": [{"formula": "TlScSe2", "space_group": "R-3m", "share_of_atoms": 0.8, "formation_energy_eV_per_atom": -1.457, "structure_is_from": "the Materials Project"}, {"formula": "TiSe2", "space_group": "P-3m1", "share_of_atoms": 0.2, "formation_energy_eV_per_atom": -1.304, "structure_is_from": "the Materials Project"}], "energy_above_that_mixture_meV_per_atom": 21}, "structure": {"cell": {"a": 7.687, "c": 23.179}, "sites": [["Tl", "9d", 0.5, 0, 0.5], ["Sc", "9e", 0.5, 0, 0], ["Ti", "3a", 0, 0, 0], ["Se", "6c", 0, 0, 0.2679], ["Se", "18h", 0.1607, 0.8393, 0.0641]], "relaxed_in": "r²SCAN+rVV10", "before_relaxation": {"source": "a calculated one from the Alexandria database", "space_group": "R-3m", "cell": {"a": 7.75, "c": 23.515}, "sites": [["Tl", "9d", 0.5, 0, 0.5], ["Sc", "9e", 0.5, 0, 0], ["Ti", "3a", 0, 0, 0], ["Se", "6c", 0, 0, 0.2683], ["Se", "18h", 0.1602, 0.8398, 0.0635]]}}, "notes_on_the_results": {"notes": ["With a gap as narrow as this crystal's, r²SCAN+rVV10 can put the wrong valley lowest, as it does in Ge.", "Through its 6 Se, Tl shares edges with 4 Tl, 4 Sc and 2 Ti, and corners with 6 Sc. Through its 6 Se, Sc shares edges with 4 Tl, 4 Sc and 2 Ti, and corners with 6 Tl. Through its 6 Se, Ti shares edges with 6 Tl and 6 Sc.", "The formation energy is relative to hcp Tl, hcp Sc (ferromagnetic in r²SCAN+rVV10, unlike the real metal; the moments lower that metal by about 40 meV per Sc atom), ω-Ti (lower in r²SCAN+rVV10 than its usual form) and trigonal Se.", "No lower state came from starting with parallel or opposed spins.", "The band gap is direct, at the zone-boundary point k = (0, 0, 1.5). Here k is in the reciprocal axes of the conventional cell.", "In r²SCAN+rVV10, a gap as narrow as this crystal's is often half the real one, or less."], "on_the_method": {"known_error": "On compounds with a large volume per atom in our tests, it missed measured formation enthalpies by 0.06 eV per atom and volumes by 1.7% on average. Its competing phases and elements may have used any of our builds. Put on one zero, their energies agreed within 0.13 meV per atom in nine of ten, but about one magnetic run in fifty ended in another state."}}, "run_times": {"relaxation_and_ground_state": ["The learned potential PET-MAD, first guess at the structure, which DFT may not use (15 atoms): 12 s on 4 vCPUs (AMD EPYC).", "Our DFT code, r²SCAN+rVV10 single point, 6 runs (15 atoms): from 16 s (50 k-points, light settings) to 31 s (128 k-points) on 4 vCPUs (Intel Xeon), summing to 2.4 min.", "Our DFT code, r²SCAN+rVV10 single point, 3 runs (30 atoms, spin-polarised, light settings): from 20 s (25 k-points) to 34 s (32 k-points) on 16 vCPUs (Intel Xeon), summing to 85 s.", "Our DFT code, r²SCAN+rVV10 relaxation, 2 runs (15 atoms): 12 s (100 k-points, 2 steps) and 19 s (4×4×4 k-mesh, 6 steps) on 16 vCPUs (Intel Xeon).", "Our DFT code, r²SCAN+rVV10 single point (15 atoms, 50 k-points, spin-polarised, light settings): 58 s on 4 vCPUs (Intel Xeon).", "Our DFT code, r²SCAN+rVV10 single point with band energies, 2 runs (15 atoms, 4×4×4 k-mesh): 9 s (bands at 22 k-points) and 19 s (bands at 50 k-points) on 16 vCPUs (Intel Xeon).", "Our DFT code, r²SCAN+rVV10+SOC single point with band energies, 2 runs (15 atoms, 50 k-points): 19 s (bands at 9 k-points) and 38 s (with a search for the band edges over many further k-points) on 16 vCPUs (Intel Xeon).", "Together these used 68 vCPU-minutes."]}}